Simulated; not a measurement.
{"formula": "YNb2Fe2", "space_group": "I4/mmm", "property": "orbital make-up of the electronic states", "method": {"name": "r²SCAN, with Löwdin's projections of the states", "program": "our DFT code", "known_error": "In our tests on 61 crystals, our DFT code and VASP agreed within 0.05 eV on a centre and 1 point on a share nine times in ten, but another choice of orbitals often changes a share by 10 to 60% of itself, and typically moves a centre by 0.1 eV, or by 0.3 for an early metal's d and 0.7 for a metal's p."}, "notes": ["Our DFT code projects the states on free atoms' orbitals, made orthogonal by Löwdin's method, and our own script averages over energy, so counts and shares are approximate.", "A shell's centre is the mean energy of the middle 80% of its filled states, over all its element's atoms, and its marks are the means around their 10% and 90% points. Its count includes its share of the bonds, so a formally empty shell has one too.", "Energies are from the Fermi level, and states are counted down to −12 eV, or −17 for Y 4d and Nb 4d. A shell may have gaps between its marks, so its centre is a mean and needn't be a level. Weight in a distant band can pull a mark far out, and the centre too.", "Densities of states are of both spins, and are converged to about 5%, except beside narrow peaks and in dips. Those at the Fermi level are averaged over about 0.1 eV, so beside a steep edge they take in its tail.", "The rest of the states lies in shells that aren't named, such as most elements' outer s, or in no orbital, as between the atoms. Most metals' empty p shells aren't projected on, so their neighbours' counts and shares take in part of that weight.", "The d shell of Y is wide enough to take in part of the neighbours' states, so its weight in the filled states and at the Fermi level can be too high.", "The remaining notes are on the crystal's structure and ground state.", "r²SCAN puts the magnetic metals Cr, Fe and Co too low in energy beside many of their compounds, so one that has been made can seem unstable, most of all where that element is among its competing phases.", "r²SCAN can give a metal moments that are too large, or that the real one lacks, and can choose the wrong order."], "values": {"filled_shells": {"Y 4d": {"electrons_per_atom": 2.0, "centre_eV": -1.91, "lower_mark_eV": -3.6, "upper_mark_eV": -0.4}, "Nb 4d": {"electrons_per_atom": 4.4, "centre_eV": -1.99, "lower_mark_eV": -3.5, "upper_mark_eV": -0.5}, "Fe 3d": {"electrons_per_atom": 6.8, "centre_eV": -1.97, "lower_mark_eV": -3.1, "upper_mark_eV": -0.6}}, "states_at_the_fermi_level_per_eV_per_atom": 0.55, "mean_states_per_eV_per_atom_in_ranges_from_the_fermi_level": {"−1.5 to 0 eV": 1.35, "−0.3 to 0 eV": 1.02, "0 to 0.3 eV": 0.39, "0 to 1.5 eV": 0.87}, "shares_at_the_fermi_level_percent": {"Fe 3d": 43, "Nb 4d": 29, "Y 4d": 11, "the rest": 17}, "states_at_the_fermi_level_per_eV_per_atom_of_its_element": {"Y 4d": 0.31, "Nb 4d": 0.4, "Fe 3d": 0.6}}, "structure": {"cell": {"a": 4.256, "c": 9.992}, "sites": [["Y", "2a", 0, 0, 0], ["Nb", "4d", 0, 0.5, 0.25], ["Fe", "4e", 0, 0, 0.3864]], "relaxed_in": "r²SCAN", "starting_structure": "a calculated one from the Alexandria database"}, "ground_state": {"method": "r²SCAN", "program": "our DFT code", "energy_above_hull_meV_per_atom": 181, "magnetic_order": "antiferromagnetic"}, "notes_on_the_results": {"notes": ["Within 1.5 eV of the Fermi level the density of states, per eV and atom and averaged over about 0.1 eV, is highest (2.57) at −1.25 eV. It stays above half of that from −1.78 to −1.07 eV, which reaches beyond those 1.5 eV. Within 1.5 eV of the Fermi level it is lowest (0.36) at +0.20 eV."]}, "run_times": {"this_property": ["Our DFT code, r²SCAN single point with density of states (5 atoms, 9×9×9 k-mesh, 17×17×17 k-mesh for the density of states, spin-polarised): 49 s on 16 vCPUs (AMD EPYC)."]}}